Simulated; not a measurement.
{"formula": "SrNF", "space_group": "C2/m", "property": "orbital make-up of the electronic states", "method": {"name": "r²SCAN, with Löwdin's projections of the states", "program": "our DFT code", "known_error": "In our tests on 61 crystals, our DFT code and VASP agreed within 0.05 eV on a centre and 1 point on a share nine times in ten, but another choice of orbitals often changes a share by 10 to 60% of itself, and typically moves a centre by 0.1 eV, or by 0.3 for an early metal's d and 0.7 for a metal's p."}, "notes": ["Our DFT code projects the states on free atoms' orbitals, made orthogonal by Löwdin's method, and our own script averages over energy, so counts and shares are approximate.", "A shell's centre is the mean energy of the middle 80% of its filled states, over all its element's atoms, and its marks are the means around their 10% and 90% points. Its count includes its share of the bonds, so a formally empty shell has one too.", "What a shell has below the lowest energy that is counted, as in the 2s bands of N, O and F, is left out, so its count can be short.", "Energies are from the valence-band top, and states are counted down to −12 eV. A shell may have gaps between its marks, so its centre is a mean and needn't be a level. Weight in a distant band can pull a mark far out, and the centre too.", "The shares of the highest filled and the lowest empty state are means over any states that are degenerate with them. Those within 0.3 eV can differ, since a flatter band nearby can outweigh that state.", "The rest of the states lies in shells that aren't named, such as most elements' outer s, or in no orbital, as between the atoms. Most metals' empty p shells aren't projected on, so their neighbours' counts and shares take in part of that weight.", "The empty d shell of Sr is projected on for the shares, and not for the counts.", "The d shell of Sr is wide enough to take in part of the neighbours' states, so its weight in the filled states can be too high.", "The remaining notes are on the crystal's structure and ground state.", "r²SCAN can choose the wrong magnetic order, or give one to a crystal that really has none."], "caution": "The crystal's structure or ground state is in some doubt; see the notes after the results.", "structure": {"cell": {"a": 7.047, "b": 3.99, "c": 6.81, "beta": 95.92}, "sites": [["Sr", "4i", 0.1463, 0, 0.2476], ["N", "4i", 0.4333, 0, 0.0546], ["F", "4i", 0.179, 0, 0.618]], "relaxed_in": "r²SCAN", "starting_structure": "a calculated one from the Alexandria database"}, "values": {"filled_shells": {"N 2p": {"electrons_per_atom": 3.8, "centre_eV": -5.19, "lower_mark_eV": -8.2, "upper_mark_eV": -0.4}, "F 2p": {"electrons_per_atom": 5.8, "centre_eV": -6.19, "lower_mark_eV": -6.8, "upper_mark_eV": -5.6}}, "shares_within_0.3_eV_of_the_valence_band_top_percent": {"N 2p": 82, "Sr 4d": 15, "F 2p": 1, "the rest": 3}, "shares_within_0.3_eV_of_the_conduction_band_bottom_percent": {"N 2p": 66, "Sr 4d": 28, "F 2p": 2, "the rest": 4}, "shares_of_the_highest_filled_state_percent": {"N 2p": 86, "Sr 4d": 11, "F 2p": 1, "the rest": 2}, "shares_of_the_lowest_empty_state_percent": {"N 2p": 64, "Sr 4d": 30, "F 2p": 2, "the rest": 4}}, "ground_state": {"method": "r²SCAN", "program": "our DFT code", "energy_above_hull_meV_per_atom": 30, "magnetic_order": "antiferromagnetic"}, "notes_on_the_results": {"notes": ["The remaining notes are on the crystal's structure and ground state.", "Where a spin is spread over several atoms, as here, the gap in r²SCAN was typically about half of HSE06's in our tests."]}, "run_times": {"this_property": ["Our DFT code, r²SCAN single point with density of states, 2 runs (12 atoms, 320 k-points, 2,025-point k-mesh for the density of states, spin-polarised): 37 to 42 s each on 16 vCPUs (AMD EPYC).", "Of these, the runs added for the analysis of the shells (methods run: r²SCAN) used 9.9 vCPU-minutes.", "Of these, the runs added for the analysis of the band edges (methods run: r²SCAN) used 11 vCPU-minutes.", "A calculation may also rest on runs that weren't added for it."]}}